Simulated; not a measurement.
{"layers_of": "MeCp", "formula": "C6H7", "series": "Only the coverage changes.", "abbreviations": {"MeCp": "methylcyclopentadienyl, C6H7"}, "face": "ZrSi₂(021)", "about": "Part of a network of reactions for the thermal atomic layer deposition of ZrSi2 on itself. The slab was cut from the crystal at rev-vdW-DF2's lattice (a = 3.698, b = 14.789, c = 3.674 Å), and is 8.9 Å thick, with its lowest 56% of atoms held and Si outermost. In rev-vdW-DF2 it had the lowest surface energy, by only 2.8%, of 36 endings of 9 low-index faces that aren't polar, each in its smallest cell, at chemical potentials midway between those of the film's equilibria with its two neighbouring solids. In rev-vdW-DF2's tests of this slab with Cl, CO and an adatom, a finer k-mesh than the energies' moved an energy of adsorption by up to 0.02 eV (1.3%), a wider cell (where the site was the same) by 0.03 eV (2.3%), and more held layers by 0.10 eV (7.1%), where the percentages are of those energies' mean size. By rev-vdW-DF2's static energies this ending would take up more Si even at the film's Si-poor limit, so a lone fragment here binds to a face that would probably be partly covered.", "method": "Plane-wave PAW DFT in our DFT code. rev-vdW-DF2 made the structures and vibrations, from starts that learned potentials proposed, and r²SCAN+rVV10, optB88-vdW and RPBE are single points on those structures. optB88-vdW is close kin to rev-vdW-DF2, so their agreement shows little. RPBE has no dispersion, so it binds large fragments too weakly, to the slab and to each other. A star marks what is adsorbed. Energies are electronic, with no zero-point energy unless they say so. PET-MAD ran with D3 dispersion. The slab is Zr30Si60, with its lowest 50 atoms held, in a cell of 1.53 nm² by 27.5 Å, with a dipole correction. Its k-mesh is 2×2 shifted for structures and 2×2 shifted for energies, which are extrapolated from a Gaussian smearing of 0.2 eV. Each energy had a search for lower electronic states. rev-vdW-DF2's also tested for a magnet, and the other methods have spin only where it found one. Each layer is the lowest that was found with every copy whole and touching the slab, and with no atom of the slab over about 1.8 Å from its site. It has to repeat with the cell, so an order that doesn't fit is missed. Copies may not come within bonding distance, of about 1.25 single bonds, except by metal, Si or B atoms, or as bare P. Nothing here tests a layer against breaking up, or against a compound of the film. The cell holds only a few copies, and some counts can't pack evenly in it. So where the binding jumps, and by how much, depends on the cell as well as on the ligand. ", "known_errors": ["Against 9 binding energies of H, O and small molecules on Ru, Rh and Ir, derived from measurements, the mean absolute error was 0.33 eV (29% of the mean size) in rev-vdW-DF2, 0.49 (43%) in r²SCAN+rVV10, 0.33 (29%) in optB88-vdW and 0.29 (25%) in RPBE. In rev-vdW-DF2, all of them were too strong. RPBE's error is mostly that of NH₃ and two alkanes, which it binds too weakly or not at all. In rev-vdW-DF2, 7 differences between them of over 0.2 eV (0.61 on average) were 25% off, and 100% had the right sign. So rev-vdW-DF2 missed our pass mark (0.2 eV and 25%, with differences under 50% off and 85% right in sign). Trends between faces are barely tested. No measured case had a halogen, a precursor or a large ligand, or was on Mo or a compound.", "Against the 7 densest layers seen in vacuum on Ru and Rh, the mean absolute error was 0.10 of a layer (17% of the mean size) in rev-vdW-DF2, 0.14 (23%) in r²SCAN+rVV10, 0.10 (17%) in optB88-vdW and 0.08 (14%) in RPBE. Ours end where one more molecule binds by under 30 kT, partly at assumed temperatures, and Cl's and Br's were 56% and 31% too dense in rev-vdW-DF2, though slow sticking may limit the measured ones. Against 2 measured falls of binding with coverage on Ru, the mean absolute error was 0.18 eV (41% of the mean size) in rev-vdW-DF2, 0.15 (34%) in r²SCAN+rVV10, 0.18 (40%) in optB88-vdW and 0.07 (16%) in RPBE. So rev-vdW-DF2 met our pass mark (20% in the layers, and 0.2 eV and 50% in the falls). No measured case was of a large ligand, or on Mo or a compound.", "For 42 random fragments and faces, a search twice as long from another seed differed by 0.010 eV a copy on average over 216 counts (4% of their mean change with coverage), and 0.24 at worst, where no atom of the slab had moved by over 0.8 Å. Where one had, it was 0.037 eV a copy on average over 69 counts (11% of their mean change with coverage), and 0.23 at worst.", "In 54 random cases with no spin in the narrower cells, VASP's r²SCAN+rVV10 gave the changes in a copy's mean energy with coverage within 0.011 eV of this program's on average (2.4% of their mean size), and 0.05 eV at worst."], "search": "At each count the learned potential PET-MAD began 80 to 112 relaxations, of ordered and random arrangements and of changes to the lowest. Another learned potential also ranked the lowest, with short anneals. DFT relaxed up to 5 of each count, and a lower one may exist.", "reaction": "6 CH4(g) → (MeCp)* + 8.5 H2(g)", "how_to_read": "A further copy's energy is the mean for those added since the row before. Structures have z from the clean slab's highest atom, and leave out H. Distances between copies leave out H.", "clean_face_in_rev-vdW-DF2": {"sides_Å": [[12.39, 0.0], [-1.39, 12.32]], "repeats_of_its_smallest_cell": 5, "work_function_eV": 4.93, "highest_atoms_Å": "Si 3.55 12.30 -2.34; Si 2.19 2.45 -2.34; Si 6.31 9.84 -2.34; Si 9.07 7.37 -2.34; Si 11.82 4.91 -2.34; Si 9.48 2.29 -1.92; Si 6.72 4.75 -1.92; Si 10.84 12.14 -1.92; Si 1.21 9.68 -1.92; Si 3.97 7.21 -1.92; Zr 7.64 0.22 -1.28; Zr 4.88 2.69 -1.28; Zr 9.00 10.07 -1.28; Zr -0.64 7.61 -1.28; Zr 2.12 5.15 -1.28; Zr 3.89 9.91 -1.06; Zr 2.53 0.06 -1.06; Zr 6.65 7.45 -1.06; Zr 9.41 4.98 -1.06; Zr -0.23 2.52 -1.06; Si 7.63 2.99 -0.41; Si 4.87 5.46 -0.41; Si 10.39 0.53 -0.41; Si -0.64 10.38 -0.41; Si 2.12 7.92 -0.41; Si 5.10 0.16 0.00; Si 2.35 2.63 0.00; Si 6.47 10.02 0.00; Si 9.23 7.55 0.00; Si -0.41 5.09 0.00"}, "layers": [{"copies": 1, "per_nm²": 0.7, "each_further_copy_eV": {"rev-vdW-DF2": 5.38, "r²SCAN+rVV10": 6.13, "optB88-vdW": 5.33, "RPBE": 7.2, "range": "1.87 eV, 31% of their mean size (0.80 eV without RPBE)", "signs": "agree"}, "in_rev-vdW-DF2": {"copies_by_their_bonds": {"C to 1 Si; C to 1 Zr": 1}, "bonds_to_the_slab_Å": {"C–Si": "1.98", "C–Zr": "2.80"}, "mean_bader_charge_e": -0.63, "work_function_eV": 4.51, "largest_move_of_a_slab_atom_Å": 0.21, "structure_Å": "C 1.39 11.35 2.83; C 1.98 10.09 2.28; C 1.32 8.92 1.99; C 2.26 7.94 1.42; C 3.58 8.63 1.48; C 3.38 9.91 1.96"}}, {"copies": 2, "per_nm²": 1.3, "each_further_copy_eV": {"rev-vdW-DF2": 5.41, "r²SCAN+rVV10": 6.16, "optB88-vdW": 5.35, "RPBE": 7.27, "range": "1.92 eV, 32% of their mean size (0.81 eV without RPBE)", "signs": "agree"}, "mean_of_all_copies_eV": {"rev-vdW-DF2": 5.39, "r²SCAN+rVV10": 6.15, "optB88-vdW": 5.34, "RPBE": 7.24}, "in_rev-vdW-DF2": {"copies_by_their_bonds": {"C to 1 Si; C to 1 Zr": 2}, "bonds_to_the_slab_Å": {"C–Si": "1.98", "C–Zr": "2.80"}, "to_the_nearest_other_copy_Å": "4.25", "mean_bader_charge_e": -0.65, "work_function_eV": 4.19, "largest_move_of_a_slab_atom_Å": 0.22, "structure_Å": "C 1.44 11.35 2.84; C 2.02 10.08 2.30; C 1.35 8.92 2.00; C 2.27 7.94 1.42; C 3.60 8.61 1.47; C 3.41 9.89 1.96; C 9.70 3.97 2.83; C 10.28 2.70 2.29; C 9.61 1.54 2.00; C 10.53 0.56 1.42; C 11.85 1.23 1.47; C 11.68 2.51 1.96"}}, {"copies": 3, "per_nm²": 2.0, "each_further_copy_eV": {"rev-vdW-DF2": 5.89, "r²SCAN+rVV10": 6.67, "optB88-vdW": 5.76, "RPBE": 7.67, "range": "1.91 eV, 29% of their mean size (0.91 eV without RPBE)", "signs": "agree"}, "mean_of_all_copies_eV": {"rev-vdW-DF2": 5.56, "r²SCAN+rVV10": 6.32, "optB88-vdW": 5.48, "RPBE": 7.38}, "in_rev-vdW-DF2": {"copies_by_their_bonds": {"C to 1 Si; C to 1 Zr": 2, "C to 1 Si": 1}, "bonds_to_the_slab_Å": {"C–Si": "1.98 to 2.00", "C–Zr": "2.77 to 2.89"}, "to_the_nearest_other_copy_Å": "3.70 to 4.08", "mean_bader_charge_e": -0.64, "work_function_eV": 3.85, "largest_move_of_a_slab_atom_Å": 0.22, "structure_Å": "C 2.78 5.91 2.55; C 4.16 6.30 2.15; C 5.10 5.40 1.46; C 6.39 6.14 1.43; C 6.18 7.40 1.96; C 4.80 7.50 2.38; C 11.44 3.98 3.05; C 10.84 2.76 2.44; C 11.48 1.79 1.71; C 10.52 0.70 1.40; C 9.26 1.15 2.02; C 9.46 2.37 2.60; C 2.70 11.75 3.07; C 1.52 11.07 2.46; C 0.53 11.62 1.69; C -0.49 10.58 1.39; C 0.02 9.37 2.07; C 1.21 9.67 2.67"}}, {"copies": 4, "per_nm²": 2.6, "each_further_copy_eV": {"rev-vdW-DF2": 6.13, "r²SCAN+rVV10": 6.88, "optB88-vdW": 6.03, "RPBE": 8.12, "range": "2.09 eV, 31% of their mean size (0.85 eV without RPBE)", "signs": "agree"}, "mean_of_all_copies_eV": {"rev-vdW-DF2": 5.7, "r²SCAN+rVV10": 6.46, "optB88-vdW": 5.62, "RPBE": 7.57}, "in_rev-vdW-DF2": {"copies_by_their_bonds": {"C to 1 Si; C to 1 Zr": 4}, "bonds_to_the_slab_Å": {"C–Si": "1.96 to 1.99", "C–Zr": "2.82 to 2.83"}, "to_the_nearest_other_copy_Å": "3.21 to 3.26", "mean_bader_charge_e": -0.65, "work_function_eV": 3.61, "largest_move_of_a_slab_atom_Å": 0.25, "structure_Å": "C 1.04 13.30 3.33; C 0.39 12.10 2.73; C 0.80 11.42 1.60; C -0.09 10.26 1.37; C -1.07 10.34 2.47; C -0.78 11.42 3.25; C 5.76 8.96 3.04; C 5.24 7.71 2.43; C 5.92 6.82 1.61; C 5.04 5.66 1.32; C 3.79 5.97 2.03; C 3.91 7.18 2.65; C 8.94 6.07 3.42; C 8.37 4.87 2.74; C 8.87 4.23 1.63; C 8.03 3.04 1.33; C 7.00 3.05 2.38; C 7.22 4.12 3.20; C 11.90 3.52 3.40; C 11.28 2.33 2.75; C 11.70 1.69 1.61; C 10.84 0.52 1.34; C 9.86 0.54 2.44; C 10.14 1.60 3.27"}}, {"copies": 5, "per_nm²": 3.3, "each_further_copy_eV": {"rev-vdW-DF2": 6.12, "r²SCAN+rVV10": 6.89, "optB88-vdW": 6.02, "RPBE": 8.55, "range": "2.53 eV, 37% of their mean size (0.87 eV without RPBE)", "signs": "agree"}, "mean_of_all_copies_eV": {"rev-vdW-DF2": 5.78, "r²SCAN+rVV10": 6.55, "optB88-vdW": 5.7, "RPBE": 7.76}, "in_rev-vdW-DF2": {"copies_by_their_bonds": {"C to 1 Si; C to 1 Zr; H to 1 Zr": 3, "C to 1 Si; C to 1 Zr": 2}, "bonds_to_the_slab_Å": {"C–Si": "1.96 to 1.97", "C–Zr": "2.75 to 2.86", "H–Zr": "2.35 to 2.37"}, "to_the_nearest_other_copy_Å": "3.19 to 3.20", "mean_bader_charge_e": -0.66, "work_function_eV": 3.43, "largest_move_of_a_slab_atom_Å": 0.25, "structure_Å": "C 1.01 13.39 3.31; C 0.34 12.20 2.71; C 0.71 11.54 1.56; C -0.20 10.39 1.34; C -1.15 10.46 2.46; C -0.81 11.51 3.27; C 6.52 8.52 3.25; C 5.86 7.31 2.68; C 6.23 6.63 1.55; C 5.32 5.47 1.34; C 4.37 5.56 2.47; C 4.71 6.63 3.25; C 9.08 5.90 3.54; C 8.48 4.74 2.82; C 8.91 4.18 1.64; C 8.07 3.00 1.31; C 7.09 2.94 2.42; C 7.36 3.95 3.30; C 12.01 3.55 3.32; C 11.35 2.36 2.71; C 11.72 1.70 1.56; C 10.82 0.55 1.33; C 9.88 0.60 2.46; C 10.21 1.65 3.27; C 3.61 10.82 3.52; C 2.99 9.66 2.81; C 3.40 9.10 1.62; C 2.55 7.93 1.31; C 1.58 7.88 2.42; C 1.86 8.89 3.30"}}, {"copies": 6, "per_nm²": 3.9, "each_further_copy_eV": {"rev-vdW-DF2": 6.99, "r²SCAN+rVV10": 7.81, "optB88-vdW": 6.74, "RPBE": 8.84, "range": "2.10 eV, 28% of their mean size (1.07 eV without RPBE)", "signs": "agree"}, "mean_of_all_copies_eV": {"rev-vdW-DF2": 5.99, "r²SCAN+rVV10": 6.76, "optB88-vdW": 5.87, "RPBE": 7.94}, "in_rev-vdW-DF2": {"copies_by_their_bonds": {"C to 1 Si": 3, "C to 1 Si; C to 1 Zr; H to 1 Zr": 2, "C to 1 Si; C to 1 Zr": 1}, "bonds_to_the_slab_Å": {"C–Si": "1.95 to 2.04", "C–Zr": "2.67 to 2.78", "H–Zr": "2.36"}, "to_the_nearest_other_copy_Å": "3.13 to 3.34", "mean_bader_charge_e": -0.64, "work_function_eV": 3.61, "largest_move_of_a_slab_atom_Å": 0.23, "structure_Å": "C 0.96 13.37 3.44; C 0.31 12.21 2.77; C 0.67 11.61 1.59; C -0.21 10.45 1.32; C -1.16 10.47 2.46; C -0.83 11.49 3.30; C 6.71 8.45 3.25; C 5.98 7.28 2.67; C 6.33 6.56 1.55; C 5.38 5.44 1.36; C 4.44 5.59 2.48; C 4.80 6.66 3.24; C -2.04 6.90 3.04; C -0.84 6.02 3.19; C 0.06 6.08 4.21; C 1.17 5.20 3.94; C 0.95 4.56 2.76; C -0.36 5.01 2.20; C 7.96 4.93 4.60; C 7.71 4.01 3.44; C 8.41 3.87 2.27; C 7.83 2.76 1.47; C 6.67 2.31 2.29; C 6.62 3.05 3.43; C 11.05 2.57 4.48; C 10.70 1.68 3.33; C 11.30 1.54 2.11; C 10.68 0.41 1.37; C 9.61 -0.06 2.29; C 9.64 0.69 3.42; C 3.98 11.07 3.22; C 3.26 9.90 2.65; C 3.59 9.19 1.51; C 2.64 8.07 1.33; C 1.70 8.23 2.45; C 2.09 9.28 3.22"}}, {"copies": 7, "per_nm²": 4.6, "each_further_copy_eV": {"rev-vdW-DF2": 7.13, "r²SCAN+rVV10": 8.13, "optB88-vdW": 6.92, "RPBE": 8.65, "range": "1.73 eV, 22% of their mean size (1.21 eV without RPBE)", "signs": "agree"}, "mean_of_all_copies_eV": {"rev-vdW-DF2": 6.15, "r²SCAN+rVV10": 6.95, "optB88-vdW": 6.02, "RPBE": 8.04}, "in_rev-vdW-DF2": {"copies_by_their_bonds": {"C to 1 Si": 4, "C to 1 Si; H to 1 Zr": 1, "C to 1 Si and 1 Zr; H to 1 Zr": 1, "C to 1 Si; C to 1 Zr": 1}, "bonds_to_the_slab_Å": {"C–Si": "1.97 to 2.04", "C–Zr": "2.65 to 2.78", "H–Zr": "2.16 to 2.29"}, "to_the_nearest_other_copy_Å": "3.11 to 3.25", "mean_bader_charge_e": -0.62, "work_function_eV": 3.84, "largest_move_of_a_slab_atom_Å": 0.31, "structure_Å": "C 4.67 10.85 4.95; C 4.88 11.64 3.70; C 3.96 12.43 3.06; C 4.58 13.01 1.84; C 5.96 12.49 1.86; C 6.12 11.66 2.93; C -0.74 5.96 5.54; C -0.46 5.33 4.21; C 0.07 5.93 3.10; C 0.26 4.92 2.03; C -0.24 3.66 2.65; C -0.68 3.93 3.91; C 8.07 6.46 5.12; C 8.55 7.24 3.94; C 8.27 8.66 3.71; C 8.91 9.07 2.57; C 9.64 7.91 2.00; C 9.34 6.79 2.93; C 1.85 2.23 5.47; C 2.43 2.62 4.15; C 3.11 3.88 3.88; C 3.53 3.89 2.59; C 3.14 2.62 1.94; C 2.44 1.87 3.01; C 11.59 10.01 4.86; C 11.63 10.66 3.52; C 12.51 10.39 2.51; C 12.22 11.25 1.32; C 11.09 12.10 1.82; C 10.74 11.71 3.07; C 8.65 2.02 4.49; C 8.27 2.79 3.27; C 8.95 2.85 2.09; C 8.25 3.77 1.15; C 7.07 4.24 1.95; C 7.10 3.64 3.17; C 5.33 7.11 3.11; C 4.19 7.71 2.38; C 4.14 9.08 1.96; C 2.92 9.35 1.37; C 2.15 8.08 1.34; C 2.99 7.12 2.05"}}], "denser_layers": "With 8 copies PET-MAD's relaxations left no such layer: two copies came within bonding distance (20 starts); a copy rose out of contact with the slab (9 starts); one of the slab's atoms left its site (3 starts). DFT didn't try that count. So the last row is where the search ended, and a real layer may saturate before or after it.", "whether_the_methods_agree_on_further_copies": {"margin_eV": 0.05, "on_each_member's_sign": {"agree": 7, "disagree": 0}, "on_each_pair's_order": {"agree": 18, "disagree": 1, "too_close_to_tell": 2}}, "run_times": ["a search for a fragment's layers with the learned potential PET-MAD (220 atoms): 6,859 s on 16 vCPUs (Intel Xeon).", "anneals by molecular dynamics, and relaxations with a learned potential, and not DFT, 7 runs (103 to 181 atoms): 94 to 159 s each on one shared H100.", "relaxations with a learned potential, and not DFT, 7 runs (103 to 181 atoms): 2 to 4 s each on one shared H100.", "rev-vdW-DF2 relaxation of a slab in our DFT code, 31 runs (90 to 181 atoms): 52 to 1,326 s each on 16 vCPUs (AMD EPYC, Intel Xeon).", "rev-vdW-DF2 single point on a slab in our DFT code, with a search for lower electronic states, 9 runs (90 to 181 atoms): 38 to 959 s each on 16 vCPUs (AMD EPYC, Intel Xeon).", "r²SCAN+rVV10 single point on a slab in our DFT code, with a search for lower electronic states, 8 runs (90 to 181 atoms): 129 to 554 s each on 16 vCPUs (AMD EPYC, Intel Xeon).", "optB88-vdW single point on a slab in our DFT code, with a search for lower electronic states, 8 runs (90 to 181 atoms): 31 to 217 s each on 16 vCPUs (AMD EPYC, Intel Xeon).", "RPBE single point on a slab in our DFT code, with a search for lower electronic states, 8 runs (90 to 181 atoms): 22 to 61 s each on 16 vCPUs (AMD EPYC, Intel Xeon)."]}